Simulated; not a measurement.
{"formula": "MgAu3Zn2", "space_group": "P4/mmm", "property": "orbital make-up of the electronic states", "method": {"name": "r²SCAN, with Löwdin's projections of the states", "program": "our DFT code", "known_error": "In our tests on 61 crystals, our DFT code and VASP agreed within 0.05 eV on a centre and 1 point on a share nine times in ten, but another choice of orbitals often changes a share by 10 to 60% of itself, and typically moves a centre by 0.1 eV, or by 0.3 for an early metal's d and 0.7 for a metal's p."}, "notes": ["Our DFT code projects the states on free atoms' orbitals, made orthogonal by Löwdin's method, and our own script averages over energy, so counts and shares are approximate.", "A shell's centre is the mean energy of the middle 80% of its filled states, over all its element's atoms, and its marks are the means around their 10% and 90% points. Its count includes its share of the bonds, so a formally empty shell has one too.", "In our tests against measurement (in arXiv:1505.05245 and arXiv:2007.11150), r²SCAN put the d states of Zn and Cd 1.6 to 3.2 eV too high.", "Energies are from the Fermi level, and states are counted down to −12 eV, or −17 for Zn 3d. A shell may have gaps between its marks, so its centre is a mean and needn't be a level. Weight in a distant band can pull a mark far out, and the centre too.", "Densities of states are of both spins, and are converged to about 5%, except beside narrow peaks and in dips. Those at the Fermi level are averaged over about 0.1 eV, so beside a steep edge they take in its tail.", "These states are calculated without spin–orbit coupling, which would split Au 5d."], "caution": "Some of these results are doubtful; see the notes after them.", "structure": {"cell": {"a": 3.208, "c": 9.458}, "sites": [["Mg", "1a", 0, 0, 0], ["Au", "1d", 0.5, 0.5, 0.5], ["Au", "2h", 0.5, 0.5, 0.1787], ["Zn", "2g", 0, 0, 0.3383]], "relaxed_in": "r²SCAN", "starting_structure": "a calculated one from the Alexandria database"}, "values": {"filled_shells": {"Au 5d": {"electrons_per_atom": 9.8, "centre_eV": -5.11, "lower_mark_eV": -6.8, "upper_mark_eV": -3.8}, "Zn 3d": {"electrons_per_atom": 10.0, "centre_eV": -7.91, "lower_mark_eV": -8.3, "upper_mark_eV": -6.8}}, "states_at_the_fermi_level_per_eV_per_atom": 0.23, "mean_states_per_eV_per_atom_in_ranges_from_the_fermi_level": {"−1.5 to 0 eV": 0.26, "−0.3 to 0 eV": 0.24, "0 to 0.3 eV": 0.22, "0 to 1.5 eV": 0.23}, "shares_at_the_fermi_level_percent": {"Au 5d": 11, "Zn 3d": 1, "the rest": 89}, "states_at_the_fermi_level_per_eV_per_atom_of_its_element": {"Au 5d": 0.049, "Zn 3d": 0.004}}, "ground_state": {"method": "r²SCAN", "program": "our DFT code", "energy_above_hull_meV_per_atom": 7, "magnetic_order": "none"}, "notes_on_the_results": {"notes": ["Within 1.5 eV of the Fermi level the density of states, per eV and atom and averaged over about 0.1 eV, is highest (0.29) at the lower end of that range. Within 1.5 eV of the Fermi level it is lowest (0.21) at +0.35 eV.", "The rest of the states lies in shells that aren't named, such as most elements' outer s, or in no orbital, as between the atoms. At the Fermi level it is so large that the named shells are a poor description. Most metals' empty p shells aren't projected on, so their neighbours' counts and shares take in part of that weight."]}, "run_times": {"this_property": ["Our DFT code, r²SCAN single point with density of states (6 atoms, 484 k-points, 2,800-point k-mesh for the density of states): 24 s on 4 vCPUs (AMD EPYC)."]}}